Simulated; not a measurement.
{"formula": "YbGa", "space_group": "Pm-3m", "property": "phonon spectrum", "method": {"name": "harmonic phonons by finite displacements in r²SCAN", "program": "The DFT code for the forces and phonopy 4.13 for the interpolation, with our own scripts for the force constants and sums", "known_error": "In our tests on crystals that r²SCAN makes metals without moments, the entropy at 298 K was typically 2% from the measured one and at worst 13% too low (13 crystals), the highest optical frequency at Γ, without any longitudinal shift, typically 4% and at worst 14% (14), and the zone's boundary wasn't tested."}, "notes": ["The force constants are from frozen waves at 6 distinct wavevectors, on a superlattice that is at least 12 Å across.", "The electrons are smeared by 0.15 eV, which weakens any anomaly that comes from the Fermi surface.", "The sums over the modes are given whether or not the crystal survives to each temperature, and leave out anharmonicity, thermal expansion and the electrons' part.", "The k-points can move a metal's low modes far: in our tests a denser mesh raised one by half in one metal, and made a large imaginary one real in another.", "An instability that the Fermi surface causes between the calculated wavevectors could be missed, as could a weak one to a uniform strain.", "The Debye temperature is that of a Debye spectrum with the same mean frequency, and can lie far from the usual one, which rests on the sound waves.", "The dispersion's lines are in the reciprocal axes of the conventional cell, and run from Γ up to the wave that doubles the primitive cell. A point with * is interpolated, which is least sure for the lowest branches, and can make a real mode imaginary.", "The values leave out spin–orbit coupling.", "The remaining notes are on the crystal's structure and ground state.", "A real form can lie above another if it is made at high pressure or temperature. DFT can also misrank two forms, as r²SCAN puts rutile above anatase, and hcp Co above bcc.", "r²SCAN binds trivalent Yb too weakly, by about 0.6 eV for each Yb atom beyond its usual error, and divalent YbCl₂ by 0.4, in our tests against measurement. It also puts Yb's filled 4f levels too high, which narrows the gap of a compound of divalent Yb or closes it."], "caution": "The crystal's structure or ground state is in some doubt; see the notes after the results.", "values": {"has_imaginary_modes": false, "highest_frequency_cm-1": 148, "optical_frequencies_at_gamma_cm-1": [135, 135, 135], "frequencies_at_zone_boundary_cm-1": {"M": [38, 38, 55, 129, 148, 148], "X": [75, 75, 96, 113, 124, 124], "R": [94, 94, 94, 120, 120, 120]}, "dispersion_cm-1": {"(ζ, 0, 0)": {"ζ = 0": [0, 0, 0, 135, 135, 135], "ζ = 1/8*": [28, 28, 31, 134, 134, 135], "ζ = 1/4*": [52, 52, 59, 130, 130, 131], "ζ = 3/8*": [68, 68, 83, 122, 126, 126], "ζ = 1/2": [75, 75, 96, 113, 124, 124]}, "(ζ, ζ, 0)": {"ζ = 0": [0, 0, 0, 135, 135, 135], "ζ = 1/8*": [21, 37, 54, 129, 132, 137], "ζ = 1/4": [35, 60, 87, 120, 128, 142], "ζ = 3/8*": [39, 61, 63, 129, 138, 146], "ζ = 1/2": [38, 38, 55, 129, 148, 148]}, "(ζ, ζ, ζ)": {"ζ = 0": [0, 0, 0, 135, 135, 135], "ζ = 1/8*": [35, 35, 65, 125, 135, 135], "ζ = 1/4*": [63, 63, 73, 131, 135, 135], "ζ = 3/8*": [68, 83, 83, 128, 128, 137], "ζ = 1/2": [94, 94, 94, 120, 120, 120]}}, "density_of_states": {"bin_width_cm-1": 10, "percent_of_modes": [0, 0, 1, 2, 9, 7, 10, 10, 9, 1, 0, 1, 21, 19, 9]}, "mean_frequency_cm-1": 98, "mean_frequency_by_element_cm-1": {"Yb": 78, "Ga": 117}, "debye_temperature_of_the_mean_frequency_K": 188, "widest_gap_cm-1": 17, "branch_groups": [{"branches": 3, "range_cm-1": [0, 96], "kinetic_energy_percent": {"Yb": 81, "Ga": 19}}, {"branches": 3, "range_cm-1": [113, 148], "kinetic_energy_percent": {"Ga": 81, "Yb": 19}}], "zero_point_energy_meV_per_atom": 18.2, "vibrational_free_energy_meV_per_atom": {"50 K": 17, "100 K": 9, "200 K": -21, "298 K": -64, "600 K": -238, "1000 K": -529}, "vibrational_entropy_J_per_K_mol_atoms": {"50 K": 8.5, "100 K": 20.7, "200 K": 36.4, "298 K": 46.0, "600 K": 63.3, "1000 K": 76.0}, "isochoric_heat_capacity_J_per_K_mol_atoms": {"50 K": 13.7, "100 K": 20.9, "200 K": 23.8, "298 K": 24.4, "600 K": 24.8, "1000 K": 24.9}, "isochoric_specific_heat_at_298_K_J_per_g_K": 0.201, "mean_on_site_force_constant_N_per_m": {"Yb": 73, "Ga": 60}, "rms_displacement_along_one_axis_at_298_K_Å": {"Yb": 0.105, "Ga": 0.114}, "rms_displacement_along_one_axis_at_0_K_Å": {"Yb": 0.038, "Ga": 0.049}}, "structure": {"cell": {"a": 3.561}, "sites": [["Yb", "1a", 0, 0, 0], ["Ga", "1b", 0.5, 0.5, 0.5]], "relaxed_in": "r²SCAN", "starting_structure": "a measured one from the Crystallography Open Database"}, "ground_state": {"method": "r²SCAN", "program": "dft", "energy_above_hull_meV_per_atom": 10, "magnetic_order": "none"}, "notes_on_the_results": {"notes": ["The zone's boundary is listed only where a wave doubles the cell. The softest mode there has 60% of its kinetic energy on Yb and 40% on Ga. Ga moves furthest.", "The remaining notes are on the crystal's structure and ground state.", "The crystal's relaxation began in space group P4/mmm with 2 atoms in the primitive cell, and ended within 0.03 Å of the higher symmetry of space group Pm-3m.", "The crystal lies 10 meV per atom above another structure of this formula, one built by analogy with a form of CaIn, in space group I4/mmm.", "Spin–orbit coupling takes the ground state's density of states at the Fermi level from 0.82 to 1.77 per eV per atom. So large a change may come from a sharp peak, and is then unreliable."]}, "run_times": {"this_property": ["r²SCAN single point (2 atoms, 6,912 k-points): 19 s on 4 vCPUs (Intel Xeon).", "r²SCAN single point, 7 runs: from 25 s (4 atoms, 3,456 k-points) to 2.4 min (8 atoms, 1,728 k-points) on 16 vCPUs, summing to 6.5 min.", "phonopy, phonon spectrum and thermal properties from given force constants (2 atoms): 2 s on 4 vCPUs (Intel Xeon).", "phonopy, phonon density of states from given force constants (2 atoms): 2 s on 4 vCPUs (Intel Xeon).", "phonopy, phonon dispersion from given force constants (2 atoms): 2 s on 4 vCPUs (Intel Xeon).", "Together these used 1.8 vCPU-hours."]}}